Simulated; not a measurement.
{"property": "core-level binding energies and their shifts (XPS)", "surface": "bare Mo(110)", "species": "EtOH (ethanol), adsorbed whole. Its O is bonded to 2 Mo of the surface.", "structure_from": "r²SCAN+rVV10 in our DFT code relaxed it, after a search with a learned potential. It's the lowest structure found in which the adsorbate stays whole, and its reactions, which may lead lower, weren't searched for. In that functional it lies at -1.09 eV from the clean slab and the free adsorbate.", "series": ["Core levels after adsorption of water and the alcohols, ROH, on bare Mo(110), changing the group R", "Core levels after adsorption of ethyl compounds, EtX, on bare Mo(110), changing the head group X", "Core levels after adsorption of EtOH on the close-packed faces of bare metals, changing the metal", "Core levels after adsorption of EtOH on the metals, nitrides and oxides that meet in selective deposition, changing the surface"], "slab": "The slab was cut from the bulk crystal, with 4 atomic layers. The lowest 2 are held at the bulk's places. Here its cell has 64 Mo, 2 C, O and 6 H in all, on 1.12 nm², which makes 0.89 of the added species per nm².", "definition": "A binding energy is the energy that takes one electron out of that atom's core shell, with the other electrons relaxed and the nuclei held, as in the main line of an X-ray photoelectron spectrum (XPS). It counts from the Fermi level. For a shift from a gas, the clean face's work function is added. A shift is this line less the other, so that a positive one is a higher binding energy. Its initial-state part is the change in the depth of the shell's Kohn–Sham level without a hole, and its final-state part is the rest, which is negative where the hole is better screened. Satellites, multiplets and vibrations are left out.", "method": "Plane-wave PAW DFT in VASP 6.6.1, in r²SCAN, RPBE and PBEsol, all on that one structure, with a cutoff of 450 eV, real-space projectors, Gaussian smearing of 0.15 eV, a Γ-centred 3×3 mesh, and the Coulomb kernel cut off across the vacuum. The PAW files are Mo_sv, C, O and H. Each energy is the difference of two self-consistent total energies, with and without the hole (ΔSCF). The hole is spherical and has no spin, and the rest of the core is frozen. The runs have no spin. The electron goes to the Fermi level. Our own classical correction, for a charge and its mirror image with the calculated dipole, takes out the repulsion of the hole's periodic images. Charges are Bader's, from critic2, and count the hole's own. They're only a rough guide to a shift, since a hole makes its atom's basin swell, and the border between two atoms of one element moves easily. So a species' gain of Bader electrons overstates what the hole draws from the slab, most of all where its atom is bonded to the surface. A bond here is a distance within about 0.4 Å of the sum of two covalent radii.", "scale": "The calculation gives only differences, so each functional is made to match one measured line of each element, which no shift depends on: O 1s at 539.9 eV in H2O gas (as given by Ozaki et al., 2016); C 1s at 290.84 eV in CH4 gas (as given by Wang and Chong, 2025); Mo 3d5/2 at 227.9 eV from the Fermi level in molybdenum (as given by the X-Ray Data Booklet).", "known_errors": "Our lab check was on faces of metals, clean and with atoms or small molecules. r²SCAN missed 19 measured shifts of the substrate's own top atoms by 0.07 eV on average, or 20% of their mean size (RPBE by 0.06 eV and PBEsol by 0.06 eV), and by 0.1 at most, and had the right sign in 15 of the 15 of 0.2 eV or more. It missed 34 binding energies by 0.20 eV on average, or 0.05% (RPBE by 0.26 eV and PBEsol by 0.27 eV), and by 0.7 at most. In a change of those from one species or surface to another it missed by 0.29 eV, or 23% of the changes' mean size. That met our own marks. On the molecules by which we chose the PAW files, r²SCAN's shifts differed on average from those of all-electron PySCF, whose whole core relaxes, by 0.03 eV for O (2%; 8 molecules; 0.05 eV in the final-state part alone), 0.05 eV for C (1%; 10 molecules; 0.03 eV in the final-state part alone) and 0.17 eV for Mo (3%; 4 molecules; 0.04 eV in the final-state part alone). In tests on Al, Cu or Ru, a line moved by 0.02 eV on average and 0.07 at most with the holes twice as far apart, at the same coverage (6 holes, in PBEsol); by 0.01 eV on average and 0.02 at most with a finer k-mesh (6 holes, in PBEsol); by 0.04 eV on average and 0.14 at most with a cutoff of 600 eV and exact projectors (6 holes, in r²SCAN). At the top of a tall species the holes' distance moved one by 0.11 eV. No thicker slab of a metal was tested. No shift of a surface species from a free molecule was checked against measurements, and such a one also has the error of the face's vacuum level. The lines are for this coverage, and include the field of the species in the other cells. In three PBEsol tests outside metals, a quarter of the coverage moved a line by 0.14 to 0.37 eV, or 14 to 27% of the species' change to the vacuum level. A line also depends on its structure: bonds 0.02 Å shorter moved one molecule's Hf 4f by 0.22 eV.", "substrate": {"about": "Its own lines are of a hole in a supercell of 64 atoms of the bulk crystal, at the slab's calculated lattice. The scales' crystals have lattices of their own, so even a pure metal's line can differ a little from the one that sets its scale.", "binding_energy_eV": {"Mo 3d5/2": {"r²SCAN": 227.9, "RPBE": 227.9, "PBEsol": 227.9}}, "clean_face's_work_function_eV": {"r²SCAN": 4.63, "RPBE": 4.45, "PBEsol": 4.74}, "work_function_with_the_species_in_r²SCAN_eV": 3.71}, "lines": [{"line": "O 1s", "atom": "O1", "which_is": "O in EtOH, bonded to H and C, and to 2 Mo of the surface", "atoms_like_it_with_itself": 1, "bond_lengths_ang": {"H": [0.97], "C": [1.47], "surface Mo": [2.36, 2.39]}, "height_over_the_clean_face's_outermost_heavy_atom_ang": 2.0, "binding_energy_eV": {"r²SCAN": 533.8, "RPBE": 533.74, "PBEsol": 533.82}, "shifts": [{"from": "free EtOH's O bonded to H and C", "eV": {"r²SCAN": -0.33, "RPBE": -0.54, "PBEsol": -0.27}, "initial-state_part_in_r²SCAN_eV": 3.38, "final-state_part_in_r²SCAN_eV": -3.71}], "in_r²SCAN": {"bader_charge_without_and_with_the_hole_e": [-1.26, -0.91], "species'_gain_of_bader_electrons_with_the_hole": 0.56, "correction_for_the_hole's_images_already_included_eV": -0.01}}, {"line": "C 1s", "atom": "C2", "which_is": "C in EtOH, bonded to 2 H, O and C", "atoms_like_it_with_itself": 1, "bond_lengths_ang": {"H": [1.09, 1.09], "O": [1.47], "C": [1.5]}, "height_over_the_clean_face's_outermost_heavy_atom_ang": 3.1, "binding_energy_eV": {"r²SCAN": 286.77, "RPBE": 286.65, "PBEsol": 286.61}, "shifts": [{"from": "free EtOH's C bonded to 2 H, O and C", "eV": {"r²SCAN": -0.94, "RPBE": -1.17, "PBEsol": -1.0}, "initial-state_part_in_r²SCAN_eV": 1.89, "final-state_part_in_r²SCAN_eV": -2.83}], "in_r²SCAN": {"bader_charge_without_and_with_the_hole_e": [0.38, -0.68], "species'_gain_of_bader_electrons_with_the_hole": 0.55, "correction_for_the_hole's_images_already_included_eV": -0.04}}, {"line": "C 1s", "atom": "C3", "which_is": "C in EtOH, bonded to 3 H and C", "atoms_like_it_with_itself": 1, "bond_lengths_ang": {"H": [1.09, 1.09, 1.09], "C": [1.5]}, "height_over_the_clean_face's_outermost_heavy_atom_ang": 3.9, "binding_energy_eV": {"r²SCAN": 285.65, "RPBE": 285.65, "PBEsol": 285.54}, "shifts": [{"from": "free EtOH's C bonded to 3 H and C", "eV": {"r²SCAN": -0.45, "RPBE": -0.62, "PBEsol": -0.48}, "initial-state_part_in_r²SCAN_eV": 1.56, "final-state_part_in_r²SCAN_eV": -2.01}], "in_r²SCAN": {"bader_charge_without_and_with_the_hole_e": [0.01, -1.12], "species'_gain_of_bader_electrons_with_the_hole": 0.4, "correction_for_the_hole's_images_already_included_eV": -0.12}}, {"line": "Mo 3d5/2", "atom": "Mo4", "which_is": "surface Mo bonded to 10 Mo, and to O of the species", "atoms_like_it_with_itself": 2, "bond_lengths_ang": {"Mo": "2.67 to 3.18", "species O": [2.39]}, "height_over_the_clean_face's_outermost_heavy_atom_ang": 0.1, "binding_energy_eV": {"r²SCAN": 227.81, "RPBE": 227.78, "PBEsol": 227.8}, "shifts": [{"from": "the substrate's own line", "eV": {"r²SCAN": -0.09, "RPBE": -0.12, "PBEsol": -0.1}, "initial-state_part_in_r²SCAN_eV": 0.05, "final-state_part_in_r²SCAN_eV": -0.14}], "in_r²SCAN": {"bader_charge_without_and_with_the_hole_e": [0.09, -0.33], "correction_for_the_hole's_images_already_included_eV": 0.0}}], "agreement_of_the_functionals": {"shifts_whose_sign_they_agree_on": 3, "shifts_whose_sign_they_disagree_on": 0, "other_shifts_within_0.1_eV_of_zero_in_one_or_more": 1, "their_mean_span": "0.17 eV, or 38% of the shifts' mean size"}, "clean_face's_top_atoms'_binding_energies_in_r²SCAN_eV": ["Mo bonded to 10 Mo, 0.0 Å deep: 227.71", "Mo bonded to 14 Mo, 2.1 Å deep: 228.03"], "structure": {"about": "In Å, with z along the outward normal. The atoms with lines are numbered, and the rest of the species and the slab's nearest atoms follow.", "cell_ang": [[10.891, 0.0, 0.0], [-3.63, 10.268, 0.0], [0.0, 0.0, 22.0]], "atoms": ["O1 0.00 0.00 0.00", "C2 -0.03 0.92 1.15", "C3 -1.30 0.75 1.93", "Mo4 -1.41 0.10 -1.93", "H -1.39 -0.26 2.33", "H -2.17 0.95 1.29", "H -1.31 1.45 2.77", "H 0.05 1.91 0.70", "H 0.88 0.72 1.73", "H 0.08 -0.92 0.31", "Mo 1.34 0.02 -1.94", "Mo -0.49 1.33 -4.12", "Mo -2.30 2.63 -1.99", "Mo -4.10 0.05 -1.99", "Mo -2.31 -1.23 -4.12", "Mo -0.50 -2.57 -2.04", "Mo 0.43 2.66 -2.04", "Mo -3.20 1.33 -4.12", "Mo 0.42 -1.22 -4.12", "Mo -3.21 -2.52 -1.98", "Mo 2.22 -2.53 -1.98"]}, "run_times": ["the ground state of a slab in VASP, in PBEsol and then RPBE and then r²SCAN (73 atoms): 2,553 s on 16 vCPUs (AMD EPYC).", "a core hole of a slab in VASP, in PBEsol and then RPBE and then r²SCAN, 4 runs (73 atoms): 2,507 to 4,751 s each on 16 vCPUs (AMD EPYC, Intel Xeon)."]}